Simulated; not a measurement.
{"formula": "ScWB3", "space_group": "Cmcm", "property": "relaxed structure and formation energy", "method": {"name": "r²SCAN", "program": "dft", "known_error": "On alloys and other crystals with few anions or none in our tests, it missed measured formation enthalpies by 0.05 eV per atom and volumes by 1.5% on average. Its competing phases and elements may have used one too. Put on one zero, their energies agreed within 0.13 meV per atom in nine of ten, but about one magnetic run in fifty ended in another state."}, "notes": ["A learned potential took the relaxation's first steps, and DFT finished it. No distortion of lower symmetry was looked for, except any that an order of spins or orbitals brings, so the crystal may be unstable against one.", "The values with spin–orbit coupling rest on a further run, with no atom moved. All the others leave it out.", "The hull is built from a list of measured and predicted phases of these elements, in the same method. Most of those were relaxed by a learned potential and then loosely by DFT, which in a few left the potential's cell as it was.", "In our tests the cohesive energies of 22 transition metals missed by 0.4 eV per atom on average, and a compound carries its elements' errors in proportion.", "The states at the Fermi level are averaged over about 0.1 eV.", "A label such as B1 counts that element's sites, in the structure's order.", "The formation energy is relative to hcp Sc (ferromagnetic in r²SCAN, unlike the real metal; the moments lower that metal by about 40 meV per Sc atom), bcc W and α-rhombohedral B.", "Our list of phases has no other structure of this formula, so none was compared."], "structure": {"cell": {"a": 3.326, "b": 19.226, "c": 3.105}, "sites": [["Sc", "4c", 0, 0.0712, 0.25], ["W", "4c", 0, 0.794, 0.25], ["B", "4c", 0, 0.3821, 0.25], ["B", "4c", 0, 0.4766, 0.25], ["B", "4c", 0, 0.668, 0.25]], "relaxed_in": "r²SCAN", "before_relaxation": {"source": "a calculated one from the Open Quantum Materials Database", "space_group": "Cmcm", "cell": {"a": 3.336, "b": 19.257, "c": 3.107}, "sites": [["Sc", "4c", 0, 0.0709, 0.25], ["W", "4c", 0, 0.7944, 0.25], ["B", "4c", 0, 0.3824, 0.25], ["B", "4c", 0, 0.4766, 0.25], ["B", "4c", 0, 0.6677, 0.25]]}}, "values": {"formation_energy_eV_per_atom": -0.729, "energy_above_hull_meV_per_atom": 39, "cohesive_energy_eV_per_atom": 6.84, "band_gap_eV": 0.0, "states_at_fermi_level_per_eV_per_atom": 0.16, "unenhanced_sommerfeld_coefficient_mJ_per_K2_per_mol_of_atoms": 0.38, "density_g_per_cm3": 8.74, "volume_Å3_per_atom": 9.93, "magnetic_order": "none", "formation_energy_with_spin_orbit_eV_per_atom": -0.722, "band_gap_with_spin_orbit_eV": 0.0, "states_at_fermi_level_with_spin_orbit_per_eV_per_atom": 0.16, "dimensions_of_bonding": 3, "is_polar": false, "nearest_neighbours_Å": {"B–B": 1.79, "W–B": 2.37, "Sc–B": 2.45}, "neighbours": {"Sc": "12 B (8 at 2.45, 2 at 2.46 and 2 at 2.50 Å), 2 W at 3.02 Å and 6 Sc (2 at 3.11, 2 at 3.15 and 2 at 3.33 Å)", "W": "7 B (2 at 2.37, 4 at 2.39 and 1 at 2.42 Å), 8 W (4 at 2.84, 2 at 3.11 and 2 at 3.33 Å) and 2 Sc at 3.02 Å", "B1": "3 B (1 at 1.82 and 2 at 1.83 Å), 2 W at 2.37 Å and 4 Sc at 2.45 Å", "B2": "3 B (2 at 1.79 and 1 at 1.82 Å) and 6 Sc (4 at 2.45 and 2 at 2.46 Å)", "B3": "2 B at 1.83 Å (116° apart), 5 W (4 at 2.39 and 1 at 2.42 Å) and 2 Sc at 2.50 Å"}, "lowest_mixture_of_other_formulas": [{"formula": "Sc2WB6", "space_group": "R-3m", "share_of_atoms": 0.9, "formation_energy_eV_per_atom": -0.853, "structure_is_from": "our own calculations"}, {"formula": "W", "share_of_atoms": 0.1}], "energy_above_that_mixture_meV_per_atom": 39}, "notes_on_the_results": {"notes": ["The relaxed crystal is itself among the listed phases, one from OQMD.", "No lower state came from starting with parallel spins.", "Its electrons could fill whole bands, but these overlap the next by at least 0.94 eV."]}, "run_times": {"relaxation_and_ground_state": ["The learned potential PET-MAD, first guess at the structure, which DFT may not use (10 atoms): 14 s on 4 vCPUs (Intel Xeon).", "r²SCAN single point, 5 runs (10 atoms): from 10 s (96 k-points, spin-polarised) to 21 s (900 k-points) on 4 vCPUs (AMD EPYC), summing to 70 s.", "r²SCAN relaxation, 2 runs (10 atoms): 9 s (384 k-points, 6 steps) and 10 s (900 k-points, 4 steps) on 16 vCPUs (AMD EPYC).", "r²SCAN single point with band energies (10 atoms, 440 k-points, bands at 387 k-points): 10 s on 16 vCPUs (AMD EPYC).", "r²SCAN single point with density of states (10 atoms, 196 k-points, 1,568-point k-mesh for the density of states): 9 s on 16 vCPUs (AMD EPYC).", "r²SCAN+SOC single point with density of states (10 atoms, 196 k-points, 1,568-point k-mesh for the density of states): 17 s on 16 vCPUs (AMD EPYC).", "Together these used 20 vCPU-minutes."]}}